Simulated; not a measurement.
{"formula": "RbCaFe2Br8", "space_group": "P-1", "property": "Bader charges", "method": {"name": "r²SCAN+U+rVV10 (U = 2.5 eV on Fe), with Bader's analysis of the density", "program": "our DFT code", "known_error": "In our tests on over 100 crystals, our DFT code's and VASP's mean charges of an element differed by 0.01 e in the median, and by about 0.3 e at most, in perchlorates, where our DFT code's match a calculation with all the electrons."}, "notes": ["Sites are numbered by element in the order of the structure's list, and are given only where an element's atoms differ by 0.05 e or more.", "A Bader charge is not an oxidation state: in a salt it's usually smaller, and in an alloy it also counts how the atoms share the space.", "Our own script averages the atoms' charges, and gives any maximum of the density on a bond between two like atoms of a non-metal or metalloid to those atoms.", "The remaining notes are on the crystal's structure and ground state.", "In our tests on five chlorides and bromides, the gap in r²SCAN with a U was up to 1.5 eV too narrow.", "r²SCAN+U+rVV10 can choose the wrong magnetic order, or give one to a crystal that really has none.", "With a U, an order of the d orbitals can distort a crystal far more than it really does."], "caution": "The crystal's structure or ground state is in some doubt; see the notes after the results.", "values": {"mean_charges_e": {"Rb": 0.88, "Ca": 1.57, "Fe": 1.31, "Br": -0.63}, "charges_of_unlike_sites_e": {"Fe1": 1.42, "Fe2": 1.2, "Br1": -0.7, "Br2": -0.5, "Br3": -0.59, "Br4": -0.71, "Br5": -0.59, "Br6": -0.7, "Br7": -0.68, "Br8": -0.58}, "mean_basin_volumes_Å3": {"Rb": 31.9, "Ca": 13.8, "Fe": 13.5, "Br": 39.6}}, "structure": {"cell": {"a": 6.742, "b": 11.831, "c": 11.839, "alpha": 119.27, "beta": 90.18, "gamma": 106.04}, "sites": [["Rb", "2i", 0.2319, 0.4901, 0.2889], ["Ca", "1a", 0, 0, 0], ["Ca", "1f", 0.5, 0, 0.5], ["Fe", "2i", 0.1282, 0.2548, 0.7953], ["Fe", "2i", 0.3795, 0.7481, 0.7116], ["Br", "2i", 0.2356, 0.1709, 0.2564], ["Br", "2i", 0.2431, 0.4914, 0.9129], ["Br", "2i", 0.2434, 0.8208, 0.238], ["Br", "2i", 0.2438, 0.8208, 0.5709], ["Br", "2i", 0.2468, 0.1817, 0.5898], ["Br", "2i", 0.2486, 0.8233, 0.922], ["Br", "2i", 0.253, 0.5015, 0.59], ["Br", "2i", 0.274, 0.1798, 0.9184]], "relaxed_in": "r²SCAN+U+rVV10 (U = 2.5 eV on Fe)", "starting_structure": "a calculated one from the Alexandria database"}, "ground_state": {"method": "r²SCAN+U+rVV10", "program": "our DFT code", "energy_above_hull_meV_per_atom": 55, "magnetic_order": "antiferromagnetic", "kind_of_order_is_decided_in_this_method": false}, "notes_on_the_results": {"notes": ["The remaining notes are on the crystal's structure and ground state.", "The crystal's relaxation began in space group P-3 with 12 atoms in the primitive cell, and didn't keep that symmetry.", "The magnetic order is undecided, since the lowest states are too close to rank with confidence.", "Against the structure on which the magnetic orders were first compared, the lowest one's relaxation strains the crystal by up to 1.4% and shifts atoms by up to 0.53 Å."]}, "run_times": {"this_property": ["Our DFT code, r²SCAN+U+rVV10 single point with Bader charges (48 atoms, 48 k-points, spin-polarised): 3.0 min on 32 vCPUs (AMD EPYC)."]}}